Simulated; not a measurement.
{"formula": "HfNiPdPt", "space_group": "Pmmm", "property": "electric field gradients and quadrupole couplings", "method": {"name": "r²SCAN", "program": "our DFT code", "known_error": "These runs use's own PAW data, which differ from the ground state's."}, "notes": ["The gradients are for atoms at rest. Vzz is the tensor's principal value of largest size. A coupling is the size of eQVzz/h, for the isotope's tabulated quadrupole moment Q (Stone, IAEA, INDC(NDS)-0833, 2021).", "Spin–orbit coupling is left out, which can move the gradients at and beside Hf and Pt. In our tests it moved some heavy elements' by next to nothing, and Bi's in Bi₂Se₃ by over half.", "We haven't compared a gradient at Pt with measurement, so the known error doesn't cover it."], "caution": "Some of these results are doubtful; see the notes after them.", "structure": {"cell": {"a": 3.883, "b": 3.91, "c": 3.928}, "sites": [["Hf", "1a", 0, 0, 0], ["Ni", "1g", 0, 0.5, 0.5], ["Pd", "1d", 0.5, 0, 0.5], ["Pt", "1f", 0.5, 0.5, 0]], "relaxed_in": "r²SCAN", "starting_structure": "a calculated one from the Alexandria database"}, "values": {"sites": {"Hf": {"Vzz_1e21_V_per_m2": 5.3, "asymmetry": 0.17, "isotope": "177Hf", "quadrupole_coupling_size_MHz": 432, "highest_NQR_line_MHz": 92.3}, "Ni": {"Vzz_1e21_V_per_m2": -3.0, "asymmetry": 0.01, "isotope": "61Ni", "quadrupole_coupling_size_MHz": 11.7, "highest_NQR_line_MHz": 5.87}, "Pd": {"Vzz_1e21_V_per_m2": -7.29, "asymmetry": 0.63, "isotope": "105Pd", "quadrupole_coupling_size_MHz": 116, "highest_NQR_line_MHz": 32.7}, "Pt": {"Vzz_1e21_V_per_m2": -14.6, "asymmetry": 0.3, "Vzz_axis": "along c"}}}, "ground_state": {"method": "r²SCAN", "program": "our DFT code", "energy_above_hull_meV_per_atom": 28, "magnetic_order": "none"}, "notes_on_the_results": {"notes": ["By Löwdin's projections in our DFT code, Pt's d orbitals hold 8.98 electrons, and dxy + dx²−y² − (dxz + dyz)/2 − dz² is −0.06, with z along the axis of Vzz. These counts move charge from anions to cations, so they compare only between sites with like neighbours, and to about 0.03 electron. A positive imbalance makes Vzz more positive, but uneven p orbitals, which aren't counted, often outweigh it.", "The gradient at Pd and Pt is what is left of large parts that cancel. In our repeats of gradients over 0.3 × 10²¹ V/m² that passed our other checks, our DFT code's and VASP's sizes differed by over a quarter at 3 of 36 sites of Pd.", "The gradient at Ni is less sure than the known error says. In our repeats of gradients over 0.3 × 10²¹ V/m² that passed our other checks, our DFT code's and VASP's sizes differed by over a quarter at 17 of 48 sites of Ni, against 4% of the sites of most other elements.", "At Hf, Ni and Pd, a coarser mesh of k-points may change the gradient by up to a quarter, or by 0.04 × 10²¹ V/m² where it is small."]}, "run_times": {"this_property": ["Our DFT code, r²SCAN single point with electric field gradients (4 atoms, 16,000 k-points): 77 s on 16 vCPUs (Intel Xeon).", "Our DFT code, r²SCAN single point with electric field gradients on a coarser k-mesh as a check (4 atoms, 6,300 k-points): 89 s on 4 vCPUs (Intel Xeon).", "Our DFT code, r²SCAN single point (4 atoms, 3,456 k-points): 55 s on 4 vCPUs (AMD EPYC).", "Together these used 30 vCPU-minutes."]}}